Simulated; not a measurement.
{"formula": "Au3Sb2", "space_group": "Ibam", "property": "electric field gradients and quadrupole couplings", "method": {"name": "r²SCAN", "program": "dft", "known_error": "These runs use's own PAW data, which differ from the ground state's."}, "notes": ["The gradients are for atoms at rest. Vzz is the tensor's principal value of largest size. A coupling is the size of eQVzz/h, for the isotope's tabulated quadrupole moment Q (Stone, IAEA, INDC(NDS)-0833, 2021). A site's number counts its element's sites in the structure's order.", "Spin–orbit coupling is left out, which can move the gradients at and beside Au and Sb. In our tests it moved some heavy elements' by next to nothing, and Bi's in Bi₂Se₃ by over half."], "caution": "Some of these results are doubtful; see the notes after them.", "values": {"sites": {"Au1": {"Vzz_1e21_V_per_m2": 6.67, "asymmetry": 0.08, "Vzz_axis": "along b", "isotope": "197Au", "quadrupole_coupling_size_MHz": 88.3, "highest_NQR_line_MHz": 44.2}, "Au2": {"Vzz_1e21_V_per_m2": -7.34, "asymmetry": 0.05, "Vzz_axis": "at 32° to its shortest bond (to Sb)", "isotope": "197Au", "quadrupole_coupling_size_MHz": 97.1, "highest_NQR_line_MHz": 48.6}, "Sb": {"Vzz_1e21_V_per_m2": -7.45, "asymmetry": 0.22, "isotope": "121Sb", "quadrupole_coupling_size_MHz": 97.8, "highest_NQR_line_MHz": 29.0}}}, "structure": {"cell": {"a": 6.682, "b": 11.425, "c": 5.907}, "sites": [["Au", "4a", 0, 0, 0.25], ["Au", "8j", 0.1935, 0.3778, 0], ["Sb", "8j", 0.2131, 0.64, 0]], "relaxed_in": "r²SCAN", "starting_structure": "a calculated one from the Alexandria database"}, "ground_state": {"method": "r²SCAN", "program": "dft", "energy_above_hull_meV_per_atom": 55, "magnetic_order": "none"}, "notes_on_the_results": {"notes": ["By Löwdin's projections in the DFT code, Au1's d orbitals hold 9.69 electrons, and dxy + dx²−y² − (dxz + dyz)/2 − dz² is −0.01, with z along the axis of Vzz; Au2's d orbitals hold 9.67 electrons, and dxy + dx²−y² − (dxz + dyz)/2 − dz² is +0.01, with z along the axis of Vzz. These counts move charge from anions to cations, so they compare only between sites with like neighbours, and to about 0.03 electron. A positive imbalance makes Vzz more positive, but uneven p orbitals, which aren't counted, often outweigh it.", "The gradient at Au1 and Au2 is less sure than the known error says. Those of linear gold(I) were 11 to 38% too small, and those of square-planar gold(III) up to 1.9 mm/s off, most of all where the measured one is near zero.", "At Sb, a coarser mesh of k-points may change the gradient by up to a quarter, or by 0.04 × 10²¹ V/m² where it is small."]}, "run_times": {"this_property": ["r²SCAN single point with electric field gradients (10 atoms, 1,944 k-points): 35 s on 16 vCPUs (Intel Xeon).", "r²SCAN single point with electric field gradients on a coarser k-mesh as a check (10 atoms, 864 k-points): 2.8 min on 4 vCPUs (Intel Xeon).", "r²SCAN single point (10 atoms, 432 k-points): 63 s on 4 vCPUs (Intel Xeon).", "Together these used 25 vCPU-minutes."]}}